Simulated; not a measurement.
{"formula": "Ta5Mo4Pt", "space_group": "P4/mmm", "property": "plasma frequency and Fermi velocity", "method": {"name": "r²SCAN", "program": "The DFT code and BoltzTraP2 26.3.1", "known_error": "In our tests on 28 metals, its plasma frequencies missed the measured ones by 13% in the median and were mostly too high, most of all in the magnets Fe and FeSn, at 1.7 and 2.6 times the measured."}, "notes": ["BoltzTraP2 interpolated the bands from 795 irreducible k-points. The sums over the Fermi surface are at 300 K, without spin–orbit coupling. The plasma frequency is Drude's, unscreened. All electrons are taken to have one mean free path λ, which isn't calculated. Correlations that make electrons heavier are left out."], "values": {"plasma_frequency_eV": 4.65, "rms_fermi_velocity_1e5_m_per_s": 5.04, "resistivity_times_mean_free_path_1e-16_ohm_m2": 12.5, "lowest_plasma_frequency_eV": 4.06, "highest_plasma_frequency_eV": 4.92, "resistivity_times_mean_free_path_along_best_axis_1e-16_ohm_m2": 10.8, "resistivity_times_mean_free_path_along_worst_axis_1e-16_ohm_m2": 17.8}, "structure": {"cell": {"a": 3.241, "c": 15.893}, "sites": [["Ta", "1a", 0, 0, 0], ["Ta", "2g", 0, 0, 0.2011], ["Ta", "2g", 0, 0, 0.397], ["Mo", "2h", 0.5, 0.5, 0.1006], ["Mo", "2h", 0.5, 0.5, 0.3037], ["Pt", "1d", 0.5, 0.5, 0.5]], "relaxed_in": "r²SCAN", "starting_structure": "a calculated one from the Alexandria database"}, "ground_state": {"method": "r²SCAN", "program": "dft", "energy_above_hull_meV_per_atom": 44, "magnetic_order": "none"}, "notes_on_the_results": {"notes": ["The plasma frequency is 4.92 eV in the ab plane and 4.06 along c, with a root mean square of 4.65. On their own k-mesh, these sums have 0.54 states per eV and atom at the Fermi level.", "The resistivity times λ is 10.8 × 10⁻¹⁶ Ω m² in the ab plane and 17.8 along c, with a harmonic mean of 12.5."]}, "run_times": {"this_property": ["r²SCAN single point with band energies (10 atoms, 288 k-points, bands at 56 k-points): 16 s on 4 vCPUs (AMD EPYC).", "r²SCAN single point with band energies, 6 runs (10 atoms, 288 k-points): from 10 s (bands at 128 k-points) to 21 s (bands at 320 k-points) on 16 vCPUs (AMD EPYC), summing to 1.7 min.", "BoltzTraP2, band interpolation and Boltzmann transport, 4 runs (10 atoms, 14 bands): from 7 s (56 irreducible k-points) to 11 s (795 irreducible k-points) on 4 vCPUs (AMD EPYC), summing to 33 s.", "Together these used 31 vCPU-minutes."]}}